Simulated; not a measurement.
{"step": "Sc(Me-amd)3* → Sc(CH3NC(CH3)NCH2)(Me-amd)2* + H*", "covered_by": "Me-amd*, 4 in the cell, or 2.0 a nm²", "abbreviations": {"Me-amd": "N,N'-dimethylacetamidinate, C4H9N2"}, "face": "Al₃Sc(111)", "about": "Part of a network of reactions for the thermal atomic layer deposition of Al3Sc on itself. The slab was cut from the crystal at rev-vdW-DF2's lattice (a = 4.094 Å), and is 7.3 Å thick, with its lowest 50% of atoms held and Al and Sc outermost. In rev-vdW-DF2 it had the lowest surface energy of 9 endings of 5 low-index faces that aren't polar, each in its smallest cell, at chemical potentials midway between those of the film's equilibria with its two neighbouring solids. In rev-vdW-DF2's tests of this slab with Cl, CO and an adatom, a finer k-mesh than the energies' moved an energy of adsorption by up to 0.03 eV (2.3%), a wider cell (where the site was the same) by 0.04 eV (2.8%), and more held layers by 0.11 eV (7.6%), where the percentages are of those energies' mean size.", "method": "Plane-wave PAW DFT in our DFT code. rev-vdW-DF2 made the structures and vibrations, from starts that learned potentials proposed, and r²SCAN+rVV10, optB88-vdW and RPBE are single points on those structures. optB88-vdW is close kin to rev-vdW-DF2, so their agreement shows little. RPBE has no dispersion, so it binds large fragments too weakly, to the slab and to each other. A star marks what is adsorbed. Energies are electronic, with no zero-point energy unless they say so. PET-MAD ran with D3 dispersion. The slab is Al84Sc28, with its lowest 56 atoms held, in a cell of 2.03 nm² by 27.5 Å, with a dipole correction. Its k-mesh is 2×2 shifted for structures and 2×2 shifted for energies, which are extrapolated from a Gaussian smearing of 0.2 eV. Each energy had a search for lower electronic states. rev-vdW-DF2's also tested for a magnet, and the other methods have spin only where it found one. In a bond or a structure the slab's atoms are marked (s) and the layer's (l), and z is from the slab's highest atom under the layer alone. Atoms count as bonded within 1.22 times the sum of their covalent radii plus 0.1 Å, and hollows of different stacking aren't told apart. Wavenumbers are with the slab held still, so by the reduced mass the stretch of a bond to one of its atoms is too low, by up to about half where that atom is much the lighter. The layer is held still too, so the stretch of a heavy atom's bond to one of its light atoms can be several times too low. The layer's copies are spectators, and whatever the equation names is added to them. Every structure has that same count, which stay whole on the slab but are arranged anew, and its energy is taken against the layer alone, as its own search arranged it, which needn't be the lowest way. What is added can squeeze the spectators into the rest of a small cell, which can cost more than on a wide face at this coverage. Only a metal atom that is added, bare or in a complex, may bond to spectators, and not if one of its ligands is their like. Any other bond to one counts as another species, and so as another step. Whether such a layer would form, or last at a process's temperature, isn't tested here. Each reactant and product is at its lowest found, in a cell of its own with the whole layer. But Sc(Me-amd)3* was sought by landing the free molecule, so a lower form may lie behind a barrier. A path may pass through such a form, and the values still count from the given one.", "the_layer_alone_in_rev-vdW-DF2": {"copies_by_their_bonds": {"C to 1 Al and 1 Sc; N to 1 Al and 1 Sc (×2)": 3, "N to 1 Al; N to 1 Sc": 1}}, "search": "The learned potential PET-MAD began 18 scans and 40 guesses with the bonds half made, tried tops in 112 further arrangements of the spectators, and refined the lowest. DFT tried 3 of its lowest paths, and a lower one may exist. Moves between sites, of the spectators too, are taken to be faster than the step.", "known_errors": ["Against 15 barriers of small molecules on Ru, Rh, Ir and NiAl, derived from measurements (three are those of functionals that match molecular beams, one of them RPBE), the mean absolute error was 0.41 eV (46% of the mean size) in rev-vdW-DF2, 0.50 (55%) in r²SCAN+rVV10, 0.35 (39%) in optB88-vdW and 0.16 (18%) in RPBE. On average rev-vdW-DF2 put the 7 from the gas 0.56 eV (77%) too low, the 5 splittings on the surface 0.29 eV (31%) too low and the 3 recombinations 0.28 eV (22%) too high. In rev-vdW-DF2, 29 differences between them of over 0.2 eV (0.87 on average) were 58% off, and 86% had the right sign. So rev-vdW-DF2 missed our pass mark (0.2 eV and 25%, with differences under 50% off and 85% right in sign). RPBE met it. Trends between faces are barely tested. No measured case had a halogen, a precursor or a large ligand, or was on Mo or a silicide.", "In all 26 whole reactions that were checked against tabulated enthalpies (of metal halides, carbonyls and RuO₄), all four methods put the way from the gaseous precursor to the film too far uphill, by a mean 1.6 to 1.9 eV a molecule (47% to 57% of the mean size). Their spread doesn't show this error, and how it's shared among the steps is unknown.", "That check is of clean faces. Among spectators only two values were checked, water's binding among O on Ru and CO's barrier to burning among O on Rh (with 0.44 of a layer, against the measured 0.5), and the mean absolute error was 0.18 eV (20% of the mean size) in rev-vdW-DF2, 0.33 (37%) in r²SCAN+rVV10, 0.18 (21%) in optB88-vdW and 0.27 (30%) in RPBE. These are too few for a pass.", "A lower arrangement may exist. A fragment that is no step's reactant has seldom had such a start.", "Of 161 random states and tops on covered faces, a search twice as long from another seed found one lower by over 0.1 eV for 29 (18%), by 1.12 eV at most, and only a higher one for 25. It found one for 1 of the 2 that had none.", "In 14 random cases with no spin in the narrower cells, VASP's r²SCAN+rVV10 gave the saddles' heights over their two ends within 0.008 eV of this program's on average (1.0% of their mean size), and 0.04 eV at worst."], "outcome": "The top is a saddle that was converged on DFT's forces, with a negative curvature along its mode. DFT relaxations from its two sides gave the structures before and after it. Those could stop at 0.05 eV/Å, so either may be a shelf and no true minimum.", "top_above_the_reactants_eV": {"covered": {"rev-vdW-DF2": 1.01, "r²SCAN+rVV10": 1.19, "optB88-vdW": 0.95, "RPBE": 3.21, "range": "2.26 eV, 142% of their mean size (0.24 eV without RPBE)"}, "clean": {"rev-vdW-DF2": 0.92, "r²SCAN+rVV10": 1.01, "optB88-vdW": 0.97, "RPBE": 1.17}}, "top_above_the_free_molecule_eV": {"covered": {"rev-vdW-DF2": 0.22, "r²SCAN+rVV10": 0.35, "optB88-vdW": -0.15, "RPBE": 3.74, "range": "3.89 eV, 349% of their mean size (0.50 eV without RPBE)", "signs": "differ"}, "clean": {"rev-vdW-DF2": -1.69, "r²SCAN+rVV10": -1.71, "optB88-vdW": -1.81, "RPBE": 1.41}}, "rise_of_the_top_from_the_clean_face_eV": {"rev-vdW-DF2": 1.91, "r²SCAN+rVV10": 2.06, "optB88-vdW": 1.66, "RPBE": 2.33, "range": "0.67 eV, 34% of their mean size (0.40 eV without RPBE)", "signs": "agree"}, "rates": {"about": "By transition-state theory, at kT/h over the highest in free energy of the top and the two sides, with no tunnelling, diffusion or count of equivalent paths. Where two fragments meet, a constant is per site, and is to be multiplied by both coverages. The adsorbate's atoms vibrate harmonically on a rigid slab, with imaginary modes and those under 50 cm⁻¹ raised to that, which understates the entropy of what is loosely bound. They leave out the layer's own vibrations and the entropy of its arrangements. The products apart have no energy here, so no rise to them is counted.", "°C": [200, 300, 400], "forward": {"rev-vdW-DF2_zero_point_change_to_the_top_eV": -0.16, "rev-vdW-DF2_prefactor_over_the_top_at_300_°C_per_s": "8.4e+08", "log10_rate_constant_per_s": {"rev-vdW-DF2": [-0.1, 1.4, 2.5], "r²SCAN+rVV10": [-2.1, -0.2, 1.1], "optB88-vdW": [0.5, 1.9, 2.9], "RPBE": [-23.6, -17.9, -14.0], "range": [24.1, 19.8, 16.9], "range_without_RPBE": [2.6, 2.1, 1.8]}}, "from_the_gas": {"about": "Of an ideal gas that is trapped at every collision, and then either leaves or takes this step, on 15 sites a nm². It assumes a free way to where the path begins, which may be a ready hole in the layer, so the real chance may be orders of magnitude lower.", "collisions_per_site_and_s_at_10_Pa": [4700.0, 4200.0, 3900.0], "log10_chance_per_collision_if_the_way_in_is_free": {"rev-vdW-DF2": [-11.4, -11.2, -10.9], "r²SCAN+rVV10": [-12.8, -12.3, -11.9], "optB88-vdW": [-7.4, -7.9, -8.1], "RPBE": [-48.9, -42.1, -37.2], "range": [41.5, 34.2, 29.1], "range_without_RPBE": [5.4, 4.4, 3.8]}}}, "in_rev-vdW-DF2": {"apart": {"Sc(Me-amd)3*": "it lies clear of the slab"}, "along_the_path": {"before": {"eV_against_the_top_on_the_structures_mesh": -0.78, "parting_C43–H44_Å": 1.11, "bonded": "Sc to 3 Al and 1 Sc; N to 1 Sc (×2); N to 1 Al"}, "top": {"eV_against_the_top_on_the_structures_mesh": 0.0, "parting_C43–H44_Å": 1.66, "bonded": "Sc to 3 Al and 1 Sc; N to 1 Sc (×2); N to 1 Al; C to 1 Sc; H to 1 Al and 1 Sc"}, "after": {"eV_against_the_top_on_the_structures_mesh": -0.48, "parting_C43–H44_Å": 2.58, "bonded": "Sc to 3 Al and 1 Sc; N to 1 Sc (×2); N to 1 Al; C to 1 Sc; H to 2 Al and 1 Sc"}}, "at_the_top": {"bonds_to_the_slab_Å": {"Sc1–Al(s)": [3.03, 3.1, 3.31], "Sc1–Sc(s)": [3.58], "N21–Sc(s)": [2.38], "N36–Sc(s)": [2.29], "N42–Al(s)": [2.01], "C43–Sc(s)": [2.63], "H44–Al(s)": [1.88], "H44–Sc(s)": [2.0]}, "own_bonds_Å": {"Sc1–N6": 2.25, "C2–N6": 1.44, "Sc1–C7": 2.66, "N6–C7": 1.33, "C7–C8": 1.51, "Sc1–N12": 2.21, "C7–N12": 1.33, "N12–C13": 1.44, "Sc1–N21": 2.33, "C17–N21": 1.47, "Sc1–C22": 2.63, "N21–C22": 1.37, "C22–C23": 1.5, "Sc1–N27": 2.2, "C22–N27": 1.31, "N27–C28": 1.44, "C32–N36": 1.47, "N36–C37": 1.33, "C37–C38": 1.5, "Sc1–N42": 2.34, "C37–N42": 1.37, "Sc1–C43": 2.75, "N42–C43": 1.43}, "bader_charge_e": -1.46, "bader_charges_e": {"Sc1": 1.78, "C2": 0.37, "N6": -1.2, "C7": 1.0, "C8": 0.0, "N12": -1.21, "C13": 0.37, "C17": 0.32, "N21": -1.22, "C22": 0.98, "C23": -0.01, "N27": -1.23, "C28": 0.34, "C32": 0.3, "N36": -1.2, "C37": 0.95, "C38": 0.01, "N42": -1.43, "C43": 0.09}, "work_function_eV": {"the_layer_alone": 3.23, "with_it": 2.23}, "wavenumbers_cm-1": "880i 44 51 61 69 73 80 84 91 95 103 109 123 127 131 137 147 156 160 162 168 181 186 193 199 208 226 238 245 258 264 265 270 292 295 325 336 339 358 369 391 406 496 499 523 534 541 547 555 564 597 629 745 784 786 798 893 941 945 951 986 997 1001 1028 1034 1057 1065 1076 1085 1092 1092 1103 1112 1114 1132 1137 1140 1166 1172 1197 1288 1320 1322 1333 1336 1349 1359 1375 1386 1392 1394 1397 1401 1409 1410 1416 1418 1422 1424 1430 1431 1432 1438 1442 1443 1445 1449 1453 1472 1475 1526 1552 2786 2842 2847 2859 2872 2877 2879 2882 2919 2928 2935 2937 2944 2969 2969 2975 2980 2987 2992 2994 3019 3042 3042 3052 3055 3063", "to_the_nearest_spectators_Å": ["H19–H(l) 1.97", "H15–H(l) 2.12", "H31–N(l) 2.45"], "structure_Å": "Sc1 0.00 0.00 2.25; C2 -1.50 0.42 5.41; H3 -1.56 1.34 6.04; H4 -2.48 0.30 4.93; H5 -1.37 -0.44 6.10; N6 -0.48 0.50 4.39; C7 0.79 0.78 4.66; C8 1.32 1.12 6.03; H9 2.15 0.44 6.29; H10 1.73 2.14 6.04; H11 0.55 1.05 6.81; N12 1.58 0.75 3.59; C13 2.98 1.06 3.68; H14 3.54 0.35 4.33; H15 3.41 1.01 2.67; H16 3.18 2.08 4.07; C17 2.31 -2.30 2.88; H18 2.72 -3.32 2.72; H19 3.03 -1.60 2.44; H20 2.26 -2.10 3.96; N21 1.03 -2.09 2.21; C22 -0.08 -2.56 2.85; C23 -0.09 -3.81 3.68; H24 -0.66 -3.68 4.61; H25 -0.58 -4.61 3.09; H26 0.92 -4.14 3.93; N27 -1.15 -1.83 2.66; C28 -2.44 -2.27 3.13; H29 -3.23 -1.79 2.53; H30 -2.59 -2.00 4.20; H31 -2.56 -3.35 3.02; C32 1.86 4.41 2.62; H33 1.97 4.00 3.65; H34 1.46 5.44 2.68; H35 2.86 4.48 2.18; N36 1.03 3.54 1.78; C37 -0.13 3.11 2.30; C38 -0.77 3.72 3.51; H39 -0.13 4.48 3.99; H40 -1.03 2.95 4.25; H41 -1.71 4.22 3.20; N42 -0.78 2.11 1.63; C43 -2.13 1.72 1.94; H44 -2.97 2.76 0.97; H45 -2.52 2.06 2.91; H46 -2.27 0.62 1.82; Sc(s) 1.01 -2.46 -0.14; Al(s) 1.73 0.33 -0.31; Al(s) -1.19 -0.68 -0.45; Al(s) -0.49 1.99 -0.35; Sc(s) 2.10 3.18 -0.20; Sc(s) -3.31 1.32 -0.37; Al(s) -2.82 4.16 -0.28; H(l) 4.80 -0.83 2.03; H(l) 5.16 2.16 2.28; N(l) -4.17 -4.89 1.99"}}, "notes": ["Sc(Me-amd)3* is bound differently on the clean face (Sc to 3 Al and 1 Sc; N to 1 Sc (×2); N to 1 Al), so the two faces' values are of unlike states.", "In RPBE the reactant lies above the free molecule at this structure, so barriers and rates from that state mean little there."], "doubts": ["The barrier to getting through the layer from the gas has no estimate here, and may be what limits this step."], "run_times": ["a search for a fragment's layers with the learned potential PET-MAD (247 atoms): 7,625 s on 16 vCPUs (AMD EPYC).", "anneals by molecular dynamics, and relaxations with a learned potential, and not DFT (172 atoms): 114 s on one shared H100.", "relaxations with a learned potential, and not DFT (172 atoms): 2 s on one shared H100.", "rev-vdW-DF2 relaxation of a slab in our DFT code, 5 runs (172 atoms): 374 to 971 s each on 16 vCPUs (AMD EPYC, Intel Xeon).", "rev-vdW-DF2 single point on a slab in our DFT code, with a search for lower electronic states, 3 runs (172 to 218 atoms): 72 to 229 s each on 16 vCPUs (AMD EPYC, Intel Xeon).", "a search for a fragment's poses with the learned potential PET-MAD (158 atoms): 4,463 s on 16 vCPUs (AMD EPYC).", "a search for a step's saddles with the learned potential PET-MAD, 2 runs (158 to 218 atoms): 2,796 to 3,332 s each on 16 vCPUs (AMD EPYC).", "a search for a fragment's poses among spectators with the learned potential PET-MAD (218 atoms): 4,257 s on 16 vCPUs (Intel Xeon).", "rev-vdW-DF2 search for a saddle and its ends in our DFT code, with the learned potential PET-MAD choosing the steps (218 atoms): 4,218 s on 16 vCPUs (Intel Xeon).", "r²SCAN+rVV10 single point on a slab in our DFT code, with a search for lower electronic states, 2 runs (172 to 218 atoms): 140 to 201 s each on 16 vCPUs (AMD EPYC).", "optB88-vdW single point on a slab in our DFT code, with a search for lower electronic states, 2 runs (172 to 218 atoms): 78 to 139 s each on 16 vCPUs (AMD EPYC, Intel Xeon).", "RPBE single point on a slab in our DFT code, with a search for lower electronic states, 2 runs (172 to 218 atoms): 50 to 55 s each on 16 vCPUs (AMD EPYC).", "rev-vdW-DF2 force constants of an adsorbate by finite differences in our DFT code, 8 runs (218 atoms): 844 to 1,801 s each on 16 vCPUs (AMD EPYC, Intel Xeon)."]}